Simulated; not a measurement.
{"formula": "Ta3W2Fe", "space_group": "P4/mmm", "property": "plasma frequency and Fermi velocity", "method": {"name": "r²SCAN", "program": "The DFT code and BoltzTraP2 26.3.1", "known_error": "In our tests on 28 metals, its plasma frequencies missed the measured ones by 13% in the median and were mostly too high, most of all in the magnets Fe and FeSn, at 1.7 and 2.6 times the measured."}, "notes": ["BoltzTraP2 interpolated the bands from 720 irreducible k-points. The sums over the Fermi surface are at 300 K, without spin–orbit coupling. The plasma frequency is Drude's, unscreened. All electrons are taken to have one mean free path λ, which isn't calculated. Correlations that make electrons heavier are left out.", "These are the figures of the magnetic order that is given, and can change much with that order.", "The remaining notes are on the crystal's structure and ground state.", "r²SCAN puts the magnetic metals Cr, Fe and Co too low in energy beside many of their compounds, so one that has been made can seem unstable, most of all where that element is among its competing phases.", "r²SCAN can give a metal moments that are too large, or that the real one lacks, and can choose the wrong order."], "structure": {"cell": {"a": 3.191, "c": 9.474}, "sites": [["Ta", "1a", 0, 0, 0], ["Ta", "2g", 0, 0, 0.3417], ["W", "2h", 0.5, 0.5, 0.1722], ["Fe", "1d", 0.5, 0.5, 0.5]], "relaxed_in": "r²SCAN", "starting_structure": "a calculated one from the Alexandria database"}, "values": {"plasma_frequency_eV": 4.93, "rms_fermi_velocity_1e5_m_per_s": 5.59, "resistivity_times_mean_free_path_1e-16_ohm_m2": 12.3, "lowest_plasma_frequency_eV": 3.95, "highest_plasma_frequency_eV": 5.35, "resistivity_times_mean_free_path_along_best_axis_1e-16_ohm_m2": 10.4, "resistivity_times_mean_free_path_along_worst_axis_1e-16_ohm_m2": 19.4}, "ground_state": {"method": "r²SCAN", "program": "dft", "energy_above_hull_meV_per_atom": 39, "magnetic_order": "antiferromagnetic"}, "notes_on_the_results": {"notes": ["The plasma frequency is 5.35 eV in the ab plane and 3.95 along c, with a root mean square of 4.93. On their own k-mesh, these sums have 0.48 states per eV and atom at the Fermi level.", "The resistivity times λ is 10.4 × 10⁻¹⁶ Ω m² in the ab plane and 19.4 along c, with a harmonic mean of 12.3."]}, "run_times": {"this_property": ["r²SCAN single point with band energies, 8 runs (12 atoms, 484 k-points, spin-polarised): from 23 s (bands at 360 k-points) to 1.9 min (bands at 320 k-points) on 16 vCPUs, summing to 7.7 min.", "BoltzTraP2, band interpolation and Boltzmann transport, 4 runs (12 atoms, 26 bands): from 8 s (57 irreducible k-points) to 13 s (720 irreducible k-points) on 4 vCPUs (Intel Xeon), summing to 42 s.", "Together these used 2.1 vCPU-hours."]}}